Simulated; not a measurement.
{"formula": "Ca2PuO6", "space_group": "Pnnm", "property": "orbital make-up of the electronic states", "method": {"name": "r²SCAN, with Löwdin's projections of the states", "program": "our DFT code", "known_error": "In our tests on 61 crystals, our DFT code and VASP agreed within 0.05 eV on a centre and 1 point on a share nine times in ten, but another choice of orbitals often changes a share by 10 to 60% of itself, and typically moves a centre by 0.1 eV, or by 0.3 for an early metal's d and 0.7 for a metal's p."}, "notes": ["Our DFT code projects the states on free atoms' orbitals, made orthogonal by Löwdin's method, and our own script averages over energy, so counts and shares are approximate.", "A shell's centre is the mean energy of the middle 80% of its filled states, over all its element's atoms, and its marks are the means around their 10% and 90% points. Its count includes its share of the bonds, so a formally empty shell has one too.", "What a shell has below the lowest energy that is counted, as in the 2s bands of N, O and F, is left out, so its count can be short.", "Energies are from the valence-band top, and states are counted down to −12 eV. A shell may have gaps between its marks, so its centre is a mean and needn't be a level. Weight in a distant band can pull a mark far out, and the centre too.", "In reality the 5f states of Pu are much changed by spin–orbit coupling and by correlation, which are left out, so their figures are only a rough guide.", "The shares of the highest filled and the lowest empty state are means over any states that are degenerate with them. Those within 0.3 eV can differ, since a flatter band nearby can outweigh that state.", "The rest of the states lies in shells that aren't named, such as most elements' outer s, or in no orbital, as between the atoms. Most metals' empty p shells aren't projected on, so their neighbours' counts and shares take in part of that weight.", "The empty d shell of Ca is projected on for the shares, and not for the counts.", "The d shells of Ca and Pu are wide enough to take in part of the neighbours' states, so their weight in the filled states can be too high.", "The remaining notes are on the crystal's structure and ground state.", "A partly filled 5f shell has several states in r²SCAN, and a calculation can end in one that is up to 0.1 eV per atom above the lowest, with another gap and another ranking of the magnetic orders.", "r²SCAN puts the filled 5f levels of plutonium too high and the empty ones too low, so the real gap may be much wider than r²SCAN's, as it was by 1.5 to 2 eV in our tests of three dioxides.", "The ground state's band edges weren't searched for again with spin–orbit coupling, so its gap with that may be too wide. The ground state's two gaps alone don't show whether spin–orbit coupling has inverted the bands.", "With spin–orbit coupling a gap in r²SCAN is usually too narrow, unless the bands are inverted, so it needn't be nearer the real one than the gap without.", "r²SCAN can choose the wrong magnetic order, or give one to a crystal that really has none."], "caution": "The crystal's structure or ground state is in some doubt; see the notes after the results.", "structure": {"cell": {"a": 5.543, "b": 5.785, "c": 9.101}, "sites": [["Ca", "4e", 0, 0, 0.2036], ["Pu", "2c", 0, 0.5, 0], ["O", "4g", 0.1738, 0.2112, 0], ["O", "8h", 0.1969, 0.6496, 0.1522]], "relaxed_in": "r²SCAN", "starting_structure": "a calculated one from the Alexandria database"}, "values": {"filled_shells": {"Pu 6d": {"electrons_per_atom": 1.7, "centre_eV": -3.38, "lower_mark_eV": -3.8, "upper_mark_eV": -2.8}, "Pu 5f": {"electrons_per_atom": 4.7, "centre_eV": -2.18, "lower_mark_eV": -3.0, "upper_mark_eV": -0.4}, "O 2p": {"electrons_per_atom": 4.7, "centre_eV": -2.02, "lower_mark_eV": -3.5, "upper_mark_eV": -0.4}}, "shares_within_0.3_eV_of_the_valence_band_top_percent": {"O 2p": 73, "Pu 5f": 18, "Ca 3d": 2, "the rest": 7}, "shares_within_0.3_eV_of_the_conduction_band_bottom_percent": {"Pu 5f": 67, "O 2p": 26, "Ca 3d": 2, "the rest": 5}, "shares_of_the_highest_filled_state_percent": {"O 2p": 79, "Pu 5f": 13, "Ca 3d": 1, "the rest": 8}, "shares_of_the_lowest_empty_state_percent": {"Pu 5f": 67, "O 2p": 26, "Ca 3d": 2, "the rest": 5}}, "ground_state": {"method": "r²SCAN", "program": "our DFT code", "energy_above_hull_meV_per_atom": 145, "magnetic_order": "antiferromagnetic", "kind_of_order_is_decided_in_this_method": false}, "notes_on_the_results": {"notes": ["The remaining notes are on the crystal's structure and ground state.", "The ground state's moments on plutonium are the spins alone, without the orbital moments that spin–orbit coupling brings. The real moments on plutonium, and their order, may be quite different, or they may vanish.", "The magnetic order is undecided, since the lowest states are too close to rank with confidence.", "The gap depends on the order: in r²SCAN and on the same k-points, another state, with no net moment, has a gap that is 0.10 eV narrower."]}, "run_times": {"this_property": ["Our DFT code, r²SCAN single point with density of states, 2 runs (36 atoms, 4×4×4 k-mesh, 294-point k-mesh for the density of states, spin-polarised): 3.1 to 3.9 min each on 16 vCPUs (Intel Xeon).", "Of these, the runs added for the analysis of the shells (methods run: r²SCAN) used 50 vCPU-minutes.", "Of these, the runs added for the analysis of the band edges (methods run: r²SCAN) used 62 vCPU-minutes.", "A calculation may also rest on runs that weren't added for it."]}}